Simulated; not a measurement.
{"formula": "Ba5Bi2O2", "space_group": "C2/m", "property": "relaxed structure and formation energy", "method": {"name": "r²SCAN+rVV10", "program": "dft", "known_error": "On compounds with a large volume per atom in our tests, it missed measured formation enthalpies by 0.06 eV per atom and volumes by 1.7% on average. Its competing phases and elements may have used any of our builds. Put on one zero, their energies agreed within 0.13 meV per atom in nine of ten, but about one magnetic run in fifty ended in another state."}, "notes": ["A learned potential took the relaxation's first steps, and DFT finished it. No distortion of lower symmetry was looked for, except any that an order of spins or orbitals brings, so the crystal may be unstable against one.", "The values with spin–orbit coupling rest on a further run, with no atom moved. All the others leave it out.", "The hull is built from a list of measured and predicted phases of these elements, in the same method. Most of those were relaxed by a learned potential and then loosely by DFT, which in a few left the potential's cell as it was.", "Without spin–orbit coupling, which lowers free atoms of Tl, Pb, Bi and Po, the cohesive energy is too high.", "A label such as Ba1 counts that element's sites, in the structure's order.", "The formation energy is relative to bcc Ba, rhombohedral Bi and O₂ molecules.", "Without spin–orbit coupling, the gap in r²SCAN+rVV10 of a compound of Pb, Bi or Po can be far wider than the real one, as it is in PbTe and Bi₂Te₃.", "With spin–orbit coupling a gap in r²SCAN+rVV10 is usually too narrow, so it needn't be nearer the real one than the gap without."], "values": {"formation_energy_eV_per_atom": -1.885, "energy_above_hull_meV_per_atom": 89, "cohesive_energy_eV_per_atom": 4.32, "band_gap_eV": 1.21, "gap_is_direct": false, "least_direct_gap_eV": 1.27, "density_g_per_cm3": 6.13, "volume_Å3_per_atom": 34.2, "magnetic_order": "none", "formation_energy_with_spin_orbit_eV_per_atom": -1.878, "band_gap_with_spin_orbit_eV": 0.92, "least_direct_gap_with_spin_orbit_eV": 0.92, "dimensions_of_bonding": 3, "is_polar": false, "nearest_neighbours_Å": {"Ba–O": 2.5, "Ba–Bi": 3.52}, "neighbours": {"Ba1": "2 O at 2.64 Å (180° apart) and 4 Bi at 3.71 Å", "Ba2": "1 O at 2.50 Å and 3 Bi (1 at 3.52 and 2 at 3.54 Å) [BaOBi₃, with angles of 83, 101, 104 and 127°]", "Ba3": "3 O (1 at 2.52 and 2 at 2.79 Å), 4 Ba (2 at 3.65 and 2 at 3.75 Å) and 2 Bi at 3.67 and 3.77 Å", "Bi": "7 Ba at 3.52 to 3.77 Å", "O": "5 Ba at 2.50 to 2.79 Å [OBa₅ trigonal bipyramid]"}, "lowest_mixture_of_other_formulas": [{"formula": "Ba4Bi2O", "space_group": "I4mm", "share_of_atoms": 0.778, "formation_energy_eV_per_atom": -1.729, "structure_is_from": "the Materials Project"}, {"formula": "BaO", "space_group": "Fm-3m", "share_of_atoms": 0.222, "formation_energy_eV_per_atom": -2.831, "structure_is_from": "the Materials Project"}], "energy_above_that_mixture_meV_per_atom": 89}, "structure": {"cell": {"a": 14.108, "b": 5.568, "c": 8.103, "beta": 104.75}, "sites": [["Ba", "2a", 0, 0, 0], ["Ba", "4i", 0.1435, 0, 0.576], ["Ba", "4i", 0.3258, 0, 0.104], ["Bi", "4i", 0.4014, 0, 0.7024], ["O", "4i", 0.1611, 0, 0.8906]], "relaxed_in": "r²SCAN+rVV10", "before_relaxation": {"source": "a calculated one from the Alexandria database", "space_group": "C2/m", "cell": {"a": 14.535, "b": 5.718, "c": 8.185, "beta": 105.82}, "sites": [["Ba", "2a", 0, 0, 0], ["Ba", "4i", 0.1476, 0, 0.5743], ["Ba", "4i", 0.3306, 0, 0.0945], ["Bi", "4i", 0.4031, 0, 0.6992], ["O", "4i", 0.1612, 0, 0.8908]]}}, "notes_on_the_results": {"notes": ["Through its 2 O, Ba1 shares corners with 8 Ba (Ba–O–Ba 93 to 119°). Through its 1 O, Ba2 shares corners with 4 Ba (Ba–O–Ba 90 to 122°). Through its 3 O, Ba3 shares edges with 2 Ba, and corners with 8 Ba (Ba–O–Ba 90 to 173°). That count leaves out Bi.", "Another structure of this formula, one from Alexandria in space group P4/mmm, lies 47 meV per atom below the crystal. That structure has a formation energy of −1.932 eV per atom and 33.9 Å³ per atom, and is listed with 9 atoms in its primitive cell. On its own mesh of k-points, that structure's gap is 0.5 eV in r²SCAN+rVV10 (a full calculation, which looks between those k-points, may find it up to 1 eV narrower, or closed).", "No moments survive from a start with parallel spins.", "The band gap is indirect, from a point near k = (0, 0.44, 0) to the zone-boundary point k = (1, 0, 0). The least direct gap lies at the zone-boundary point k = (1, 0, 0). Here k is in the reciprocal axes of the conventional cell."]}, "run_times": {"relaxation_and_ground_state": ["The learned potential PET-MAD, first guess at the structure, which DFT may not use (9 atoms): 11 s on 4 vCPUs (Intel Xeon).", "r²SCAN+rVV10 single point, 2 runs (9 atoms): 10 s (30 k-points) and 13 s (36 k-points, spin-polarised) on 4 vCPUs (AMD EPYC).", "r²SCAN+rVV10 single point (9 atoms, 162 k-points): 11 s on 16 vCPUs (AMD EPYC).", "r²SCAN+rVV10 relaxation (9 atoms, 36 k-points, 7 steps): 10 s on 16 vCPUs (AMD EPYC).", "r²SCAN+rVV10 single point with band energies (9 atoms, 36 k-points, bands at 79 k-points): 8 s on 16 vCPUs (AMD EPYC).", "r²SCAN+rVV10 single point with band energies, 2 runs (9 atoms, 36 k-points): 11 s (bands at 30 k-points) and 12 s (bands at 22 k-points) on 4 vCPUs (AMD EPYC).", "r²SCAN+rVV10+SOC single point with band energies, 2 runs (9 atoms, 30 k-points): 13 s (bands at 11 k-points) and 17 s (with a search for the band edges over many further k-points) on 16 vCPUs (AMD EPYC).", "Together these used 20 vCPU-minutes."]}}